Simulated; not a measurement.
{"formula": "Cu2HgGeSe2S2", "space_group": "C2", "property": "point defect", "of": {"defect": "Li on Hg's site"}, "method": {"name": "HSE06 supercell at one k-point, with the atoms held where r²SCAN left them after a search in PBEsol, and corrected for its size", "program": "VASP 6.6.1, with our DFT code for the band gap and the permittivities, and pydefect 0.10.1 for the correction", "known_error": "Only two deep acceptors' levels were checked, which were 0.06 and 0.13 eV deeper than measured; those tests had no host whose gap r²SCAN closes."}, "notes": ["A shallow level's depth isn't the hybrid's own, since the model takes its mass and permittivity from the study in r²SCAN.", "The remaining notes are on the crystal's structure and ground state.", "The ground state's two gaps alone don't show whether spin–orbit coupling has inverted the bands.", "r²SCAN puts Cu's and Ag's filled d levels too high, so such a compound's gap is typically 0.6 to 1.1 eV too narrow, and can close."], "caution": "Some of these results are doubtful; see the notes after them.", "values": {"host_band_gap_eV": 0.76, "stable_charges": [0, -1], "transition_levels": [{"charges": "0/-1", "above_valence_band_eV": 0.02, "below_conduction_band_eV": 0.74, "kind": "shallow acceptor"}]}, "structure": {"cell": {"a": 12.11, "b": 5.64, "c": 5.656, "beta": 117.1}, "sites": [["Cu", "4c", 0.2505, 0, 0.2803], ["Hg", "2a", 0, 0.5024, 0], ["Ge", "2b", 0, 0.0176, 0.5], ["Se", "4c", 0.1398, 0.7805, 0.8652], ["S", "4c", 0.1323, 0.234, 0.4036]], "relaxed_in": "r²SCAN", "starting_structure": "a calculated one from the Open Quantum Materials Database"}, "ground_state": {"method": "r²SCAN", "program": "our DFT code", "energy_above_hull_meV_per_atom": 19, "magnetic_order": "none"}, "notes_on_the_results": {"notes": ["Charges from +1 to −1 were calculated, in a supercell of 48 atoms whose images lie 10.4 Å apart. There, at one mean-value k-point, away from Γ, VASP relaxed seven defect structures with PBEsol, and then, with r²SCAN, the best at each charge that the defect held. A relaxation stops, often at its first step in the second functional, once it is predicted to gain under 4 meV more in the first or 8 meV in the second, and that gain is counted. One that runs out of steps may have up to 50 meV left. The size correction (after Kumagai and Oba) uses a static permittivity of 13.8 to 16.2 by axis, from our DFT code's perturbation theory with r²SCAN. That functional gives this crystal a direct gap of only 0.06 eV, so the permittivity is a rough one, from a coarse k-mesh that avoids the points of high symmetry.", "VASP then ran HSE06 on two of the defect's structures and on the perfect cell, with the atoms held. Those are the states that were stable in r²SCAN or might become so, and the hybrid hasn't tested any other charge. The valence-band top is the perfect cell's highest level, moved by r²SCAN's step from its k-point to the true top, and the gap of 0.8 eV is HSE06's by our DFT code. Spin–orbit coupling is left out, and may narrow that gap by up to a few tenths of an eV.", "As the Fermi level rises through the gap, the defect's charge goes from 0 to −1. (0/−1) is shallow: no deeper state of its hole was found, and a hydrogen-like model with a calculated band mass of 0.37 free-electron masses binds it by roughly 0.021 eV. No positive state was found to be stable in the gap.", "Counting from the valence-band top, the study from r²SCAN's energies, in the same gap, has (0/−1) shallow, about 0.021 eV from the valence-band top by a hydrogen-like model.", "At a charge of −1, it has 2 S at 2.46 Å and 2 Se at 2.58 Å, where Hg had 2 S at 2.60 Å and 2 Se at 2.66 Å.", "In HSE06 some of the charge is in a band at a charge of 0, so that state is left out.", "These further numbers aren't settled. A state at a charge of 0 isn't counted, since some of the charge is in a band. If it is counted, then by HSE06's own states, at 0 and −1, (0/−1) lies 0.07 eV above the valence-band top. The energy of so spread a hole depends on the cell. At its one k-point, the perfect crystal's highest filled level lies 0.20 eV below the valence-band top, and the hole gains up to 0.13 eV by exchange with itself.", "With so narrow a gap in r²SCAN the bands are far from parabolic, so the band mass is rough, and so is a shallow level's depth. Only the nearest neighbours are listed, so longer bonds may be left out."]}, "run_times": {"this_property": ["Our DFT code, r²SCAN single point (8 atoms, 60 k-points): 12 s on 4 vCPUs (AMD EPYC).", "Our DFT code, HSE06 single point with band energies, 2 runs (8 atoms, 5×5×5 k-mesh): 2.3 min (bands at 1 k-point) and 3.5 min (bands at 5 k-points) on 16 vCPUs (AMD EPYC).", "Our DFT code, HSE06 single point (8 atoms, 5×5×5 k-mesh): 1.7 min on 16 vCPUs (AMD EPYC).", "Our DFT code, r²SCAN single point with band energies (8 atoms, 5×5×5 k-mesh, bands at 4 k-points): 12 s on 4 vCPUs (AMD EPYC).", "Our DFT code, r²SCAN DFPT permittivity and Born charges with their ground state (8 atoms, 48 k-points): 2.6 min on 16 vCPUs (AMD EPYC).", "Our DFT code, r²SCAN DFPT Γ-point phonons with their ground state (8 atoms, 48 k-points): 14 min on 16 vCPUs (AMD EPYC).", "pydefect, finite-size charge corrections, 7 runs: 2 s each on 4 vCPUs (AMD EPYC), summing to 14 s.", "Its runs, timed or not, include those on the perfect crystal, and the semilocal search for the defect's structures."]}}